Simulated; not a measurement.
{"material": "amorphous Si₈₀Mg₂₀ oxide", "nominal_atomic_percent": {"Mg": 7.14, "O": 64.29, "Si": 28.57}, "how_its_cells_were_made": "The learned potential PET-MAD-S 1.6 cooled 6 melts of about 98 atoms (starting temperature 3900 to 4500 K) at 85 to 98 K/ps, with its pressure corrected to DFT's, to 45% of their starting temperature, and then to 300 K in a few ps. VASP, in r²SCAN+rVV10 without spin, then relaxed each glass's atoms and volume at 0 K. Springs kept the hot anions from pairing. So fast a quench leaves more disorder than a real glass has, and the composition may really crystallise or unmix.", "cell": "Number 6 of 6. One cell's values scatter about the glass's.", "atoms_in_the_cell": {"Mg": 7, "O": 63, "Si": 28}, "structure": {"method": "A learned potential's quench, last relaxed in r²SCAN+rVV10 by our DFT code.", "cubic_cell_side_angstrom": 11.224, "positions_angstrom": {"Mg": [[2.21, 5.59, 1.54], [7.74, 1.17, 5.76], [7.21, 3.0, 3.71], [10.55, 1.8, 6.86], [8.63, 11.0, 8.45], [2.0, 7.69, 10.91], [1.54, 7.06, 8.07]], "O": [[0.39, 10.27, 4.8], [9.09, 1.69, 8.26], [9.47, 5.93, 1.71], [0.33, 10.41, 7.38], [1.01, 8.48, 9.34], [10.66, 8.18, 2.19], [9.26, 10.09, 0.9], [1.21, 4.83, 5.49], [8.42, 5.82, 6.39], [3.01, 6.59, 9.54], [6.26, 1.43, 4.44], [3.26, 4.77, 0.27], [0.06, 3.33, 3.76], [1.05, 8.05, 6.44], [0.94, 2.92, 7.42], [7.58, 8.26, 6.02], [2.61, 7.52, 1.63], [4.84, 8.9, 1.97], [9.69, 0.78, 5.42], [10.06, 1.16, 11.03], [10.8, 0.93, 3.01], [4.74, 0.82, 6.52], [7.25, 2.88, 10.14], [5.26, 9.37, 5.69], [4.76, 11.09, 8.98], [2.67, 10.08, 6.12], [0.95, 2.49, 10.02], [8.14, 4.09, 8.12], [6.91, 5.77, 2.39], [5.16, 4.7, 9.71], [2.55, 4.28, 3.24], [2.62, 1.08, 0.44], [0.6, 5.83, 2.99], [0.63, 6.41, 0.49], [4.82, 2.37, 10.88], [0.57, 10.54, 0.6], [7.47, 10.75, 6.76], [1.59, 11.0, 9.57], [5.31, 4.15, 3.53], [4.09, 2.35, 2.16], [4.96, 0.12, 1.01], [10.27, 10.27, 9.61], [0.43, 5.52, 7.96], [5.46, 9.2, 10.66], [7.33, 10.8, 9.74], [9.78, 3.51, 10.11], [9.32, 10.06, 3.55], [3.77, 2.46, 4.74], [8.04, 8.18, 2.06], [8.83, 2.75, 2.79], [4.09, 11.13, 4.18], [4.4, 6.51, 3.07], [7.79, 3.24, 5.6], [8.68, 6.76, 4.07], [2.92, 1.58, 8.34], [10.15, 3.81, 6.42], [2.78, 4.1, 8.93], [3.28, 8.63, 4.05], [6.14, 8.99, 8.14], [5.43, 2.41, 8.37], [11.09, 2.99, 1.25], [3.03, 9.72, 0.18], [6.27, 6.23, 4.91]], "Si": [[10.95, 6.62, 1.77], [10.38, 2.49, 2.67], [6.58, 9.39, 6.64], [7.73, 6.82, 5.37], [5.99, 10.05, 9.38], [4.45, 1.16, 8.07], [0.54, 9.94, 8.92], [5.69, 3.17, 9.78], [3.56, 5.12, 9.98], [4.76, 1.16, 4.95], [1.98, 10.94, 11.13], [4.63, 9.8, 0.66], [10.83, 2.59, 10.92], [1.1, 9.58, 6.11], [0.4, 4.44, 6.86], [10.37, 11.13, 4.22], [8.27, 6.64, 2.5], [8.56, 2.97, 9.19], [3.83, 9.78, 5.05], [10.31, 10.82, 11.19], [1.93, 2.78, 8.76], [3.87, 3.32, 3.4], [9.34, 9.15, 2.21], [4.15, 1.5, 0.8], [1.04, 4.57, 3.92], [5.71, 5.74, 3.48], [8.56, 4.24, 6.58], [3.73, 7.94, 2.66]]}}, "density": {"method": "The volume that VASP's r²SCAN+rVV10 gave after the learned potential's quench.", "known_error": "It was 4% from the measured density (root mean square) in 45 oxide glasses and dense films.", "g_per_cm3": 2.31}, "thermal_conductivity": {"method": "Calculated by the harmonic theory of Allen and Feldman, in r²SCAN+rVV10 without spin, by our plane-wave PAW DFT code. That relaxed the cell's atoms again at its volume, to 0.003 eV/Å, and found its force constants by perturbation theory, at 500 eV and Γ. They were interpolated to 4×4×4 wavevectors, with the long-ranged forces of the Born charges. A mode's diffusivity sums its couplings to the others by the heat flux, and we gave that sum's delta function a Gaussian's standard deviation of 1.5 meV, which is four spacings of the lower half of the modes. The modes have Bose–Einstein statistics, and the structure is frozen at every temperature. Anharmonicity, the long free paths of sound waves, any electrons' heat and a film's interfaces are left out.", "known_error": "It usually reads low, and it failed its check on films. For about 55 bulk oxide glasses at room temperature, it gave a median 0.8 of the measured value, and 0.65 to 1.1 for eight in ten. About a quarter of those were measured as diffusivities, which we multiplied by our own heat capacities. For 19 oxide and nitride films the median was 0.8 too, but that range was 0.5 to 1.6, and it predicted the changes between one laboratory's films no better than assuming none. In–Zn and In–Ga–Zn oxides read 0.45 to 0.75, and no oxide of Hf or Zr could be checked. Other temperatures are nearly unchecked, and the cold values can be much lower still, as Si₃N₄'s was at 100 K.", "at_300_k_w_per_m_k": 0.922, "along_x_y_and_z_at_300_k_w_per_m_k": [0.875, 0.922, 0.971], "by_temperature_w_per_m_k": {"100 K": 0.462, "150 K": 0.644, "200 K": 0.768, "250 K": 0.857, "300 K": 0.922, "400 K": 1.01, "500 K": 1.07, "600 K": 1.1}}, "dielectric_response": {"method": "Perturbation theory in r²SCAN+rVV10 by our DFT code, on a shifted 2×2×2 mesh, with the ions' part from the harmonic modes at Γ. One soft mode can dominate that part in a cell.", "known_error": "These weren't themselves checked against measurements. In 356 oxide cells both constants were a median 2% above those of a method in VASP, whose static constant erred by about 25% against measured oxides. That one was 1.6 to 1.8 times too high for five of nine films with much La or Zr, and only 0.4 to 0.6 of the four highest measured constants, those of Nb₂O₅, SrTa₂O₆, LaLuO₃ and a bismuth borate.", "electronic_dielectric_constant": 2.22, "static_dielectric_constant": 4.43, "mean_born_charges_e": {"Mg": 1.97, "O": -1.61, "Si": 3.13}}, "run_times": ["r²SCAN+rVV10 relaxation, perturbation theory with a field and Allen–Feldman sums in our DFT code (98 atoms): 385 s on 16 vCPUs (AMD EPYC)."]}